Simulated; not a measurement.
{"formula": "SrAgZn2", "space_group": "R3m", "property": "orbital make-up of the electronic states", "method": {"name": "r²SCAN, with Löwdin's projections of the states", "program": "our DFT code", "known_error": "In our tests on 61 crystals, our DFT code and VASP agreed within 0.05 eV on a centre and 1 point on a share nine times in ten, but another choice of orbitals often changes a share by 10 to 60% of itself, and typically moves a centre by 0.1 eV, or by 0.3 for an early metal's d and 0.7 for a metal's p."}, "notes": ["Our DFT code projects the states on free atoms' orbitals, made orthogonal by Löwdin's method, and our own script averages over energy, so counts and shares are approximate.", "A shell's centre is the mean energy of the middle 80% of its filled states, over all its element's atoms, and its marks are the means around their 10% and 90% points. Its count includes its share of the bonds, so a formally empty shell has one too.", "In our tests against measurement (in arXiv:1505.05245 and arXiv:2007.11150), r²SCAN put the d states of Zn and Cd 1.6 to 3.2 eV too high.", "Energies are from the Fermi level, and states are counted down to −12 eV, or −17 for Zn 3d. A shell may have gaps between its marks, so its centre is a mean and needn't be a level. Weight in a distant band can pull a mark far out, and the centre too.", "Densities of states are of both spins, and are converged to about 5%, except beside narrow peaks and in dips. Those at the Fermi level are averaged over about 0.1 eV, so beside a steep edge they take in its tail.", "The empty d shell of Sr is projected on for the shares, and not for the counts.", "The d shell of Sr is wide enough to take in part of the neighbours' states, so its weight at the Fermi level can be too high."], "caution": "Some of these results are doubtful; see the notes after them.", "values": {"filled_shells": {"Ag 4d": {"electrons_per_atom": 9.9, "centre_eV": -5.23, "lower_mark_eV": -6.3, "upper_mark_eV": -4.7}, "Zn 3d": {"electrons_per_atom": 10.0, "centre_eV": -7.5, "lower_mark_eV": -8.0, "upper_mark_eV": -7.0}}, "states_at_the_fermi_level_per_eV_per_atom": 0.49, "mean_states_per_eV_per_atom_in_ranges_from_the_fermi_level": {"−1.5 to 0 eV": 0.39, "−0.3 to 0 eV": 0.5, "0 to 0.3 eV": 0.47, "0 to 1.5 eV": 0.51}, "shares_at_the_fermi_level_percent": {"Sr 4d": 36, "Ag 4d": 2, "Zn 3d": 1, "the rest": 61}, "states_at_the_fermi_level_per_eV_per_atom_of_its_element": {"Sr 4d": 0.72, "Ag 4d": 0.044, "Zn 3d": 0.007}}, "structure": {"cell": {"a": 4.464, "c": 16.394}, "sites": [["Sr", "3a", 0, 0, 0], ["Ag", "3a", 0, 0, 0.1952], ["Zn", "3a", 0, 0, 0.4942], ["Zn", "3a", 0, 0, 0.8047]], "relaxed_in": "r²SCAN", "starting_structure": "a calculated one from the Alexandria database"}, "ground_state": {"method": "r²SCAN", "program": "our DFT code", "energy_above_hull_meV_per_atom": 51, "magnetic_order": "none"}, "notes_on_the_results": {"notes": ["Within 1.5 eV of the Fermi level the density of states, per eV and atom and averaged over about 0.1 eV, is highest (0.63) at +0.70 eV. Within 1.5 eV of the Fermi level it is lowest (0.31) at −1.05 eV.", "The rest of the states lies in shells that aren't named, such as most elements' outer s, or in no orbital, as between the atoms. At the Fermi level it is so large that the named shells are a poor description. Most metals' empty p shells aren't projected on, so their neighbours' counts and shares take in part of that weight."]}, "run_times": {"this_property": ["Our DFT code, r²SCAN single point with density of states, 2 runs (4 atoms, 10×10×10 k-mesh, 18×18×18 k-mesh for the density of states): 17 to 19 s each on 16 vCPUs (AMD EPYC).", "Of these, the runs added for the analysis of the shells (methods run: r²SCAN) used 4.5 vCPU-minutes.", "Of these, the runs added for the analysis of the Fermi level (methods run: r²SCAN) used 5.1 vCPU-minutes.", "A calculation may also rest on runs that weren't added for it."]}}